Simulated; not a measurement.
{"formula": "PdPtAuSn", "space_group": "F-43m", "property": "relaxed structure and formation energy", "method": {"name": "r²SCAN", "program": "our DFT code", "known_error": "On alloys and other crystals with few anions or none in our tests, it missed measured formation enthalpies by 0.05 eV per atom and volumes by 1.5% on average. Its competing phases and elements may have used any of our builds. Put on one zero, their energies agreed within 0.13 meV per atom in nine of ten, but about one magnetic run in fifty ended in another state."}, "notes": ["A learned potential took the relaxation's first steps, and DFT finished it. No distortion of lower symmetry was looked for, except any that an order of spins or orbitals brings, so the crystal may be unstable against one.", "The values with spin–orbit coupling rest on a further run, with no atom moved. All the others leave it out. In our tests on six compounds, our DFT code and VASP differed by 0.01 eV per atom on average in the coupling's effect on the formation energy.", "The hull is built from a list of measured and predicted phases of these elements, in the same method. Most of those were relaxed by a learned potential and then loosely by DFT, which in a few left the potential's cell as it was.", "In our tests the cohesive energies of 22 transition metals missed by 0.4 eV per atom on average, and a compound carries its elements' errors in proportion.", "The states at the Fermi level are averaged over about 0.1 eV.", "The formation energy is relative to fcc Pd (ferromagnetic in r²SCAN, unlike the real metal; the moments lower that metal by about 10 meV per Pd atom), fcc Pt, fcc Au and grey Sn.", "Our list of phases has no other structure of this formula, so none was compared.", "r²SCAN puts grey tin, the reference for Sn, about 0.1 eV per atom too far below white tin, the metal (against the real difference in Mehl et al., arXiv:2010.07168). So a metal's formation energy can be about 0.1 eV too high for each Sn atom, as our fit to measured intermetallics also finds, with a wide scatter. That changes its energy above the hull only where elemental Sn is a competing phase."], "structure": {"cell": {"a": 6.473}, "sites": [["Pd", "4a", 0, 0, 0], ["Pt", "4b", 0.5, 0.5, 0.5], ["Au", "4c", 0.25, 0.25, 0.25], ["Sn", "4d", 0.75, 0.75, 0.75]], "relaxed_in": "r²SCAN", "before_relaxation": {"source": "a calculated one from the Alexandria database", "space_group": "F-43m", "cell": {"a": 6.53}, "sites": [["Pd", "4a", 0, 0, 0], ["Pt", "4b", 0.5, 0.5, 0.5], ["Au", "4c", 0.25, 0.25, 0.25], ["Sn", "4d", 0.75, 0.75, 0.75]]}}, "values": {"formation_energy_eV_per_atom": -0.295, "energy_above_hull_meV_per_atom": 98, "cohesive_energy_eV_per_atom": 4.41, "band_gap_eV": 0.0, "states_at_fermi_level_per_eV_per_atom": 0.37, "unenhanced_sommerfeld_coefficient_mJ_per_K2_per_mol_of_atoms": 0.87, "density_g_per_cm3": 15.11, "volume_Å3_per_atom": 16.95, "magnetic_order": "none", "formation_energy_with_spin_orbit_eV_per_atom": -0.275, "band_gap_with_spin_orbit_eV": 0.0, "states_at_fermi_level_with_spin_orbit_per_eV_per_atom": 0.38, "dimensions_of_bonding": 3, "is_polar": false, "nearest_neighbours_Å": {"Pd–Au": 2.8, "Pd–Sn": 2.8, "Pt–Au": 2.8}, "neighbours": {"Pd": "4 Au at 2.80 Å, 4 Sn at 2.80 Å and 6 Pt at 3.24 Å", "Pt": "4 Au at 2.80 Å, 4 Sn at 2.80 Å and 6 Pd at 3.24 Å", "Au": "4 Pt at 2.80 Å, 4 Pd at 2.80 Å and 6 Sn at 3.24 Å", "Sn": "4 Pd at 2.80 Å, 4 Pt at 2.80 Å and 6 Au at 3.24 Å"}, "lowest_mixture_of_other_formulas": [{"formula": "Pd2PtSn", "space_group": "P4/mmm", "share_of_atoms": 0.4, "formation_energy_eV_per_atom": -0.481, "structure_is_from": "Alexandria"}, {"formula": "PdAu5", "space_group": "Cmmm", "share_of_atoms": 0.3, "formation_energy_eV_per_atom": -0.064, "structure_is_from": "Alexandria"}, {"formula": "PtSn", "space_group": "P6_3/mmc", "share_of_atoms": 0.3, "formation_energy_eV_per_atom": -0.607, "structure_is_from": "the Materials Project"}], "energy_above_that_mixture_meV_per_atom": 98}, "notes_on_the_results": {"notes": ["No lower state came from starting with parallel or opposed spins."]}, "run_times": {"relaxation_and_ground_state": ["The learned potential PET-MAD, first guess at the structure, which DFT may not use (4 atoms): 10 s on 4 vCPUs (AMD EPYC).", "Our DFT code, r²SCAN single point, 7 runs: from 3 s (4 atoms, 5×5×5 k-mesh, spin-polarised) to 10 s (8 atoms, 256 k-points, spin-polarised, light settings) on 4 vCPUs (AMD EPYC), summing to 36 s.", "Our DFT code, r²SCAN relaxation, 2 runs (4 atoms): 5 s (8×8×8 k-mesh, 5 steps) and 8 s (15×15×15 k-mesh, 4 steps) on 4 vCPUs (AMD EPYC).", "Our DFT code, r²SCAN single point with band energies (4 atoms, 9×9×9 k-mesh, bands at 108 k-points): 5 s on 4 vCPUs (AMD EPYC).", "Our DFT code, r²SCAN single point with density of states (4 atoms, 2,000 k-points): 6 s on 4 vCPUs (AMD EPYC).", "Our DFT code, r²SCAN+SOC single point with density of states (4 atoms, 2,000 k-points): 8 s on 16 vCPUs (AMD EPYC).", "Together these used 6.8 vCPU-minutes."]}}